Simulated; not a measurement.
{"formula": "Cs3BAs2", "space_group": "C2/c", "property": "band gap under pressure", "method": {"name": "r²SCAN+rVV10, from cells of slightly less and more volume with the shape and atoms relaxed, at 0 K", "program": "dft", "known_error": "In our tests of r²SCAN on nine mostly stiff crystals without moments, the gap's dE/d ln V was on average 1.0 eV from the measured one and its dE/dP 7 meV per GPa, though a soft crystal's error per GPa can be many times that."}, "notes": ["The remaining notes are on the crystal's structure and ground state.", "The gap in r²SCAN+rVV10 is typically 20 to 30% too narrow, by our tests."], "caution": "Some of these results are doubtful; see the notes after them.", "structure": {"cell": {"a": 9.971, "b": 9.782, "c": 10.051, "beta": 110.31}, "sites": [["Cs", "4e", 0, 0.1546, 0.25], ["Cs", "8f", 0.2035, 0.4476, 0.9826], ["B", "4e", 0, 0.787, 0.25], ["As", "8f", 0.122, 0.2152, 0.645]], "relaxed_in": "r²SCAN+rVV10", "starting_structure": "a calculated one from the Materials Project"}, "values": {"gap_slope_with_pressure_meV_per_GPa": null, "gap_slope_with_log_volume_eV": null, "least_direct_gap_slope_with_log_volume_eV": -0.42, "hydrostatic_bulk_modulus_GPa": 16.3}, "ground_state": {"method": "r²SCAN+rVV10", "program": "dft", "energy_above_hull_meV_per_atom": 0, "band_gap_eV": 1.93, "magnetic_order": "none"}, "notes_on_the_results": {"notes": ["With 2% less and more volume (steps of 0.02 in ln V), and the shape and atoms relaxed, the pressure changes by +0.34 and −0.31 GPa, which is a bulk modulus of 16.3 GPa. Each 1% of volume changes a by 0.31%, b by 0.40% and c by 0.29%, and the angles too.", "The r²SCAN+rVV10 gap changes by +8 meV when squeezed and by −29 meV when stretched. Those make no single slope, as the bottom of the conduction bands moves to another k-point when stretched. The squeezed side alone gives a dE/d ln V of −0.40 eV and the stretched side −1.45, and neither counts as a result.", "The least direct gap changes by +8 meV when squeezed and by −9 meV when stretched, so its dE/d ln V is −0.42 eV and its dE/dP is 25.7 meV per GPa.", "A slope of under 1 eV in the volume is within the method's error, so even its sign is unsure."]}, "run_times": {"this_property": ["r²SCAN+rVV10 relaxation in a fixed cell, 7 runs (12 atoms, 96 k-points): from 12 s (2 steps) to 28 s (3 steps) on 16 vCPUs (AMD EPYC), summing to 2.2 min.", "r²SCAN+rVV10 single point with band energies, 3 runs (12 atoms, 24 k-points, bands at 55 k-points): 9 to 12 s each on 16 vCPUs (AMD EPYC), summing to 32 s.", "Together these used 43 vCPU-minutes."]}}